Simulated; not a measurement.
{"formula": "Ti4IrZn3", "space_group": "P4/mmm", "property": "Bader charges", "method": {"name": "r²SCAN, with Bader's analysis of the density", "program": "our DFT code", "known_error": "In our tests on over 100 crystals, our DFT code's and VASP's mean charges of an element differed by 0.01 e in the median, and by about 0.3 e at most, in perchlorates, where our DFT code's match a calculation with all the electrons."}, "notes": ["Sites are numbered by element in the order of the structure's list, and are given only where an element's atoms differ by 0.05 e or more.", "A Bader charge is not an oxidation state: in a salt it's usually smaller, and in an alloy it also counts how the atoms share the space.", "Our own script averages the atoms' charges, and gives any maximum of the density on a bond between two like atoms of a non-metal or metalloid to those atoms.", "Electrons between the atoms, as in an electride, count as an atom's unless the density has a maximum there.", "The values leave out spin–orbit coupling."], "caution": "The crystal's structure or ground state is in some doubt; see the notes after the results.", "structure": {"cell": {"a": 4.381, "c": 6.313}, "sites": [["Ti", "4i", 0, 0.5, 0.2474], ["Ir", "1a", 0, 0, 0], ["Zn", "1b", 0, 0, 0.5], ["Zn", "1c", 0.5, 0.5, 0], ["Zn", "1d", 0.5, 0.5, 0.5]], "relaxed_in": "r²SCAN", "starting_structure": "a calculated one from the Alexandria database"}, "values": {"mean_charges_e": {"Ti": 1.26, "Ir": -2.38, "Zn": -0.89}, "charges_of_unlike_sites_e": {"Zn1": -0.9, "Zn2": -0.63, "Zn3": -1.15}, "mean_basin_volumes_Å3": {"Ti": 10.9, "Ir": 25.4, "Zn": 17.4}}, "ground_state": {"method": "r²SCAN", "program": "our DFT code", "energy_above_hull_meV_per_atom": 60, "magnetic_order": "antiferromagnetic", "kind_of_order_is_decided_in_this_method": false}, "notes_on_the_results": {"notes": ["The remaining notes are on the crystal's structure and ground state.", "The magnetic order is undecided, since the lowest states are too close to rank with confidence. Only some starts reach its moments, and DFT often gives such a metal moments that the real one lacks, so this one's may not be real."]}, "run_times": {"this_property": ["Our DFT code, r²SCAN single point with Bader charges (16 atoms, 384 k-points, spin-polarised): 35 s on 16 vCPUs (AMD EPYC)."]}}